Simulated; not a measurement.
{"formula": "Fe(H2PO4)2·2H2O", "space_group": "P2_1/c", "property": "infrared spectrum", "method": {"name": "r²SCAN+U+rVV10 (U = 2.5 eV on Fe), from the harmonic vibrations at Γ and the Born charges, with those charges from Berry phases, and with the electronic permittivity in HSE06", "program": "dft", "known_error": "In our tests of r²SCAN on 200 measured infrared and Raman lines of 41 crystals, half of the frequencies were within 1.6% and nine in ten within 7%, soft ones worst, but no intensity was compared with a measurement; none of those tests was on a magnet."}, "notes": ["In our tests HSE06's electronic permittivity was 5% below the measured one in MnO, and 7 to 25% below PBEsol+U's in four oxides.", "By symmetry, the optical modes are 30Ag + 30Bg, seen in Raman spectra alone; and 32Au + 31Bu, seen in infrared spectra alone.", "Only a few kinds of bond are examined in naming a mode's motion, so it may also stretch others.", "The lines are at their harmonic, transverse frequencies. Stability away from Γ wasn't calculated. Intensities are areas, averaged over directions and for a mole of the formula as it's written. A relative one has the largest as 100, and is null where symmetry forbids the line. Brackets give the direction of the field that is absorbed. Only the main shares of the kinetic energy are given.", "The remaining notes are on the crystal's structure and ground state.", "In our tests on oxides, the gap in r²SCAN with a U missed measured ones by 0.5 eV on average, and was about as often too wide as too narrow.", "r²SCAN+U+rVV10 can choose the wrong magnetic order, or give one to a crystal that really has none."], "caution": "Some of these results are doubtful; see the notes after them.", "structure": {"cell": {"a": 5.267, "b": 9.972, "c": 8.634, "beta": 124.17}, "sites": [["Fe", "2a", 0, 0, 0], ["H", "4e", 0.1207, 0.2226, 0.5043], ["H", "4e", 0.3978, 0.5757, 0.3321], ["H", "4e", 0.4067, 0.047, 0.7247], ["H", "4e", 0.4529, 0.61, 0.0988], ["P", "4e", 0.0938, 0.7157, 0.8419], ["O", "4e", 0.0248, 0.17, 0.8544], ["O", "4e", 0.1338, 0.6333, 0.369], ["O", "4e", 0.1386, 0.1675, 0.6092], ["O", "4e", 0.4063, 0.6422, 0.9761], ["O", "4e", 0.4799, 0.0357, 0.2114]], "relaxed_in": "r²SCAN+U+rVV10 (U = 2.5 eV on Fe)", "starting_structure": "a calculated one from the Materials Project"}, "values": {"infrared_active_lines": 63, "strongest_line_cm-1": 3050, "its_intensity_km_per_mol": 5123, "total_intensity_km_per_mol": 27433, "highest_polar_longitudinal_frequency_cm-1": 3411, "lines": [{"frequency_cm-1": 67, "symmetry": "Ag", "relative_intensity": null, "raman_active": true, "kinetic_energy": "O 75%, P 23%", "motion": "shifts H₂PO₄ groups"}, {"frequency_cm-1": 80, "symmetry": "Bg", "relative_intensity": null, "raman_active": true, "kinetic_energy": "O 72%, P 27%", "motion": "shifts H₂PO₄ groups"}, {"frequency_cm-1": 81, "symmetry": "Au (∥ b)", "relative_intensity": 0, "raman_active": false, "kinetic_energy": "O 77%"}, {"frequency_cm-1": 84, "symmetry": "Bu (⊥ b)", "relative_intensity": 0, "raman_active": false, "kinetic_energy": "O 84%", "motion": "turns H₂PO₄ groups"}, {"frequency_cm-1": 86, "symmetry": "Ag", "relative_intensity": null, "raman_active": true, "kinetic_energy": "O 74%, P 25%", "motion": "shifts H₂PO₄ groups"}, {"frequency_cm-1": 97, "symmetry": "Bg", "relative_intensity": null, "raman_active": true, "kinetic_energy": "O 92%", "motion": "turns H₂PO₄ groups"}, {"frequency_cm-1": 97, "symmetry": "Bu (⊥ b)", "relative_intensity": 0, "raman_active": false, "kinetic_energy": "O 82%", "motion": "turns H₂PO₄ groups"}, {"frequency_cm-1": 98, "symmetry": "Au (∥ b)", "relative_intensity": 0, "raman_active": false, "kinetic_energy": "O 64%, Fe 21%"}, {"frequency_cm-1": 103, "symmetry": "Ag", "relative_intensity": null, "raman_active": true, "kinetic_energy": "O 86%"}, {"frequency_cm-1": 111, "symmetry": "Au (∥ b)", "relative_intensity": 0, "raman_active": false, "kinetic_energy": "O 67%, Fe 21%"}, {"frequency_cm-1": 128, "symmetry": "Bg", "relative_intensity": null, "raman_active": true, "kinetic_energy": "O 94%", "motion": "turns H₂PO₄ groups"}, {"frequency_cm-1": 136, "symmetry": "Ag", "relative_intensity": null, "raman_active": true, "kinetic_energy": "O 88%", "motion": "turns H₂PO₄ groups"}, {"frequency_cm-1": 136, "symmetry": "Bu (⊥ b)", "relative_intensity": 0, "raman_active": false, "kinetic_energy": "O 67%, Fe 25%"}, {"frequency_cm-1": 148, "symmetry": "Au (∥ b)", "relative_intensity": 0, "raman_active": false, "kinetic_energy": "O 65%, Fe 31%"}, {"frequency_cm-1": 154, "symmetry": "Bg", "relative_intensity": null, "raman_active": true, "kinetic_energy": "O 70%, P 28%", "motion": "shifts H₂PO₄ groups"}, {"frequency_cm-1": 155, "symmetry": "Au (∥ b)", "relative_intensity": 0, "raman_active": false, "kinetic_energy": "Fe 62%, O 35%"}, {"frequency_cm-1": 159, "symmetry": "Bu (⊥ b)", "relative_intensity": 1, "raman_active": false, "kinetic_energy": "O 46%, Fe 42%"}, {"frequency_cm-1": 161, "symmetry": "Ag", "relative_intensity": null, "raman_active": true, "kinetic_energy": "O 89%"}, {"frequency_cm-1": 181, "symmetry": "Au (∥ b)", "relative_intensity": 0, "raman_active": false, "kinetic_energy": "O 43%, Fe 39%, P 16%"}, {"frequency_cm-1": 198, "symmetry": "Bg", "relative_intensity": null, "raman_active": true, "kinetic_energy": "O 86%", "motion": "shifts H₂O groups"}, {"frequency_cm-1": 199, "symmetry": "Bu (⊥ b)", "relative_intensity": 1, "raman_active": false, "kinetic_energy": "O 61%, Fe 29%"}, {"frequency_cm-1": 206, "symmetry": "Ag", "relative_intensity": null, "raman_active": true, "kinetic_energy": "O 80%, P 18%"}, {"frequency_cm-1": 209, "symmetry": "Bu (⊥ b)", "relative_intensity": 0, "raman_active": false, "kinetic_energy": "Fe 82%, O 16%"}, {"frequency_cm-1": 242, "symmetry": "Bg", "relative_intensity": null, "raman_active": true, "kinetic_energy": "O 80%, P 16%"}, {"frequency_cm-1": 244, "symmetry": "Au (∥ b)", "relative_intensity": 3, "raman_active": false, "kinetic_energy": "O 70%, Fe 21%", "motion": "shifts H₂O groups"}, {"frequency_cm-1": 246, "symmetry": "Bg", "relative_intensity": null, "raman_active": true, "kinetic_energy": "O 92%", "motion": "shifts H₂O groups"}, {"frequency_cm-1": 251, "symmetry": "Ag", "relative_intensity": null, "raman_active": true, "kinetic_energy": "O 90%", "motion": "shifts H₂O groups"}, {"frequency_cm-1": 254, "symmetry": "Bu (⊥ b)", "relative_intensity": 1, "raman_active": false, "kinetic_energy": "O 79%", "motion": "shifts H₂O groups"}, {"frequency_cm-1": 254, "symmetry": "Au (∥ b)", "relative_intensity": 0, "raman_active": false, "kinetic_energy": "O 69%, Fe 16%"}, {"frequency_cm-1": 268, "symmetry": "Bu (⊥ b)", "relative_intensity": 1, "raman_active": false, "kinetic_energy": "O 62%, Fe 27%", "motion": "stretches Fe–O"}, {"frequency_cm-1": 282, "symmetry": "Au (∥ b)", "relative_intensity": 3, "raman_active": false, "kinetic_energy": "O 68%, Fe 21%"}, {"frequency_cm-1": 289, "symmetry": "Ag", "relative_intensity": null, "raman_active": true, "kinetic_energy": "O 87%"}, {"frequency_cm-1": 295, "symmetry": "Bu (⊥ b)", "relative_intensity": 0, "raman_active": false, "kinetic_energy": "O 80%", "motion": "shifts H₂O groups"}, {"frequency_cm-1": 299, "symmetry": "Bg", "relative_intensity": null, "raman_active": true, "kinetic_energy": "O 84%"}, {"frequency_cm-1": 320, "symmetry": "Au (∥ b)", "relative_intensity": 0, "raman_active": false, "kinetic_energy": "O 86%"}, {"frequency_cm-1": 323, "symmetry": "Ag", "relative_intensity": null, "raman_active": true, "kinetic_energy": "O 89%", "motion": "shifts H₂O groups"}, {"frequency_cm-1": 352, "symmetry": "Bg", "relative_intensity": null, "raman_active": true, "kinetic_energy": "O 94%", "motion": "bends H₂PO₄ groups"}, {"frequency_cm-1": 357, "symmetry": "Au (∥ b)", "relative_intensity": 0, "raman_active": false, "kinetic_energy": "O 68%, Fe 22%", "motion": "stretches Fe–O"}, {"frequency_cm-1": 367, "symmetry": "Bu (⊥ b)", "relative_intensity": 2, "raman_active": false, "kinetic_energy": "O 90%", "motion": "bends H₂PO₄ groups"}, {"frequency_cm-1": 373, "symmetry": "Ag", "relative_intensity": null, "raman_active": true, "kinetic_energy": "O 91%", "motion": "bends H₂PO₄ groups"}, {"frequency_cm-1": 374, "symmetry": "Au (∥ b)", "relative_intensity": 0, "raman_active": false, "kinetic_energy": "O 92%", "motion": "bends H₂PO₄ groups"}, {"frequency_cm-1": 397, "symmetry": "Bu (⊥ b)", "relative_intensity": 2, "raman_active": false, "kinetic_energy": "O 74%", "motion": "shifts H₂O groups"}, {"frequency_cm-1": 400, "symmetry": "Bg", "relative_intensity": null, "raman_active": true, "kinetic_energy": "O 90%"}, {"frequency_cm-1": 407, "symmetry": "Ag", "relative_intensity": null, "raman_active": true, "kinetic_energy": "O 91%", "motion": "bends H₂PO₄ groups"}, {"frequency_cm-1": 410, "symmetry": "Bu (⊥ b)", "relative_intensity": 0, "raman_active": false, "kinetic_energy": "O 89%", "motion": "bends H₂PO₄ groups"}, {"frequency_cm-1": 436, "symmetry": "Bg", "relative_intensity": null, "raman_active": true, "kinetic_energy": "O 80%", "motion": "bends H₂PO₄ groups"}, {"frequency_cm-1": 457, "symmetry": "Au (∥ b)", "relative_intensity": 0, "raman_active": false, "kinetic_energy": "O 80%", "motion": "bends H₂PO₄ groups"}, {"frequency_cm-1": 488, "symmetry": "Bg", "relative_intensity": null, "raman_active": true, "kinetic_energy": "O 68%, P 23%", "motion": "bends H₂PO₄ groups"}, {"frequency_cm-1": 496, "symmetry": "Bu (⊥ b)", "relative_intensity": 8, "raman_active": false, "kinetic_energy": "O 65%, P 22%", "motion": "bends H₂PO₄ groups"}, {"frequency_cm-1": 499, "symmetry": "Ag", "relative_intensity": null, "raman_active": true, "kinetic_energy": "O 71%, P 26%", "motion": "bends H₂PO₄ groups"}, {"frequency_cm-1": 499, "symmetry": "Au (∥ b)", "relative_intensity": 0, "raman_active": false, "kinetic_energy": "O 66%, P 29%", "motion": "bends H₂PO₄ groups"}, {"frequency_cm-1": 503, "symmetry": "Au (∥ b)", "relative_intensity": 4, "raman_active": false, "kinetic_energy": "O 69%, P 20%", "motion": "bends H₂PO₄ groups"}, {"frequency_cm-1": 519, "symmetry": "Bg", "relative_intensity": null, "raman_active": true, "kinetic_energy": "O 74%, P 20%", "motion": "bends H₂PO₄ groups"}, {"frequency_cm-1": 519, "symmetry": "Ag", "relative_intensity": null, "raman_active": true, "kinetic_energy": "O 69%, P 24%", "motion": "bends H₂PO₄ groups"}, {"frequency_cm-1": 519, "symmetry": "Bu (⊥ b)", "relative_intensity": 6, "raman_active": false, "kinetic_energy": "O 70%, P 20%", "motion": "bends H₂PO₄ groups"}, {"frequency_cm-1": 552, "symmetry": "Bg", "relative_intensity": null, "raman_active": true, "kinetic_energy": "O 81%", "motion": "bends H₂PO₄ groups"}, {"frequency_cm-1": 554, "symmetry": "Au (∥ b)", "relative_intensity": 0, "raman_active": false, "kinetic_energy": "O 79%", "motion": "bends H₂PO₄ groups"}, {"frequency_cm-1": 569, "symmetry": "Ag", "relative_intensity": null, "raman_active": true, "kinetic_energy": "O 74%, P 15%", "motion": "bends H₂PO₄ groups"}, {"frequency_cm-1": 570, "symmetry": "Bu (⊥ b)", "relative_intensity": 1, "raman_active": false, "kinetic_energy": "O 77%", "motion": "bends H₂PO₄ groups"}, {"frequency_cm-1": 611, "symmetry": "Au (∥ b)", "relative_intensity": 0, "raman_active": false, "kinetic_energy": "H 87%", "motion": "turns H₂O groups"}, {"frequency_cm-1": 625, "symmetry": "Ag", "relative_intensity": null, "raman_active": true, "kinetic_energy": "H 88%", "motion": "turns H₂O groups"}, {"frequency_cm-1": 631, "symmetry": "Bu (⊥ b)", "relative_intensity": 0, "raman_active": false, "kinetic_energy": "H 84%", "motion": "turns H₂O groups"}, {"frequency_cm-1": 633, "symmetry": "Bg", "relative_intensity": null, "raman_active": true, "kinetic_energy": "H 85%", "motion": "turns H₂O groups"}, {"frequency_cm-1": 702, "symmetry": "Ag", "relative_intensity": null, "raman_active": true, "kinetic_energy": "H 94%", "motion": "turns H₂O groups"}, {"frequency_cm-1": 712, "symmetry": "Bg", "relative_intensity": null, "raman_active": true, "kinetic_energy": "H 95%", "motion": "turns H₂O groups"}, {"frequency_cm-1": 724, "symmetry": "Au (∥ b)", "relative_intensity": 2, "raman_active": false, "kinetic_energy": "H 91%", "motion": "turns H₂O groups"}, {"frequency_cm-1": 737, "symmetry": "Bu (⊥ b)", "relative_intensity": 0, "raman_active": false, "kinetic_energy": "H 93%", "motion": "turns H₂O groups"}, {"frequency_cm-1": 883, "symmetry": "Bu (⊥ b)", "relative_intensity": 1, "raman_active": false, "kinetic_energy": "O 52%, H 44%"}, {"frequency_cm-1": 884, "symmetry": "Au (∥ b)", "relative_intensity": 6, "raman_active": false, "kinetic_energy": "H 64%, O 32%", "motion": "turns H₂O groups"}, {"frequency_cm-1": 890, "symmetry": "Bg", "relative_intensity": null, "raman_active": true, "kinetic_energy": "O 80%", "motion": "stretches P–O symmetrically"}, {"frequency_cm-1": 891, "symmetry": "Ag", "relative_intensity": null, "raman_active": true, "kinetic_energy": "O 72%, H 21%", "motion": "stretches P–O symmetrically"}, {"frequency_cm-1": 897, "symmetry": "Au (∥ b)", "relative_intensity": 0, "raman_active": false, "kinetic_energy": "O 60%, H 35%", "motion": "stretches P–O symmetrically"}, {"frequency_cm-1": 911, "symmetry": "Bu (⊥ b)", "relative_intensity": 7, "raman_active": false, "kinetic_energy": "H 68%, O 29%"}, {"frequency_cm-1": 928, "symmetry": "Ag", "relative_intensity": null, "raman_active": true, "kinetic_energy": "H 91%"}, {"frequency_cm-1": 928, "symmetry": "Bg", "relative_intensity": null, "raman_active": true, "kinetic_energy": "H 92%"}, {"frequency_cm-1": 944, "symmetry": "Bu (⊥ b)", "relative_intensity": 10, "raman_active": false, "kinetic_energy": "H 74%"}, {"frequency_cm-1": 953, "symmetry": "Au (∥ b)", "relative_intensity": 0, "raman_active": false, "kinetic_energy": "H 89%"}, {"frequency_cm-1": 960, "symmetry": "Bu (⊥ b)", "relative_intensity": 8, "raman_active": false, "kinetic_energy": "O 43%, H 32%, P 25%", "motion": "stretches P–O antisymmetrically"}, {"frequency_cm-1": 961, "symmetry": "Ag", "relative_intensity": null, "raman_active": true, "kinetic_energy": "H 65%, O 22%"}, {"frequency_cm-1": 969, "symmetry": "Au (∥ b)", "relative_intensity": 0, "raman_active": false, "kinetic_energy": "O 40%, P 32%, H 28%", "motion": "stretches P–O antisymmetrically"}, {"frequency_cm-1": 971, "symmetry": "Ag", "relative_intensity": null, "raman_active": true, "kinetic_energy": "O 45%, H 28%, P 27%", "motion": "stretches P–O antisymmetrically"}, {"frequency_cm-1": 971, "symmetry": "Bg", "relative_intensity": null, "raman_active": true, "kinetic_energy": "H 86%"}, {"frequency_cm-1": 974, "symmetry": "Bu (⊥ b)", "relative_intensity": 6, "raman_active": false, "kinetic_energy": "H 66%, O 24%"}, {"frequency_cm-1": 985, "symmetry": "Bg", "relative_intensity": null, "raman_active": true, "kinetic_energy": "O 44%, P 29%, H 26%", "motion": "stretches P–O antisymmetrically"}, {"frequency_cm-1": 988, "symmetry": "Bg", "relative_intensity": null, "raman_active": true, "kinetic_energy": "H 66%, O 23%"}, {"frequency_cm-1": 993, "symmetry": "Ag", "relative_intensity": null, "raman_active": true, "kinetic_energy": "H 78%, O 19%"}, {"frequency_cm-1": 996, "symmetry": "Au (∥ b)", "relative_intensity": 0, "raman_active": false, "kinetic_energy": "H 71%, O 21%"}, {"frequency_cm-1": 1033, "symmetry": "Bu (⊥ b)", "relative_intensity": 24, "raman_active": false, "kinetic_energy": "O 62%, P 25%", "motion": "stretches P–O symmetrically"}, {"frequency_cm-1": 1053, "symmetry": "Ag", "relative_intensity": null, "raman_active": true, "kinetic_energy": "O 58%, P 26%, H 15%", "motion": "stretches P–O symmetrically"}, {"frequency_cm-1": 1061, "symmetry": "Au (∥ b)", "relative_intensity": 22, "raman_active": false, "kinetic_energy": "O 61%, P 33%", "motion": "stretches P–O"}, {"frequency_cm-1": 1103, "symmetry": "Ag", "relative_intensity": null, "raman_active": true, "kinetic_energy": "O 54%, P 43%", "motion": "stretches P–O antisymmetrically"}, {"frequency_cm-1": 1107, "symmetry": "Bg", "relative_intensity": null, "raman_active": true, "kinetic_energy": "O 54%, P 29%, H 17%", "motion": "stretches P–O symmetrically"}, {"frequency_cm-1": 1108, "symmetry": "Au (∥ b)", "relative_intensity": 1, "raman_active": false, "kinetic_energy": "O 53%, P 27%, H 20%", "motion": "stretches P–O"}, {"frequency_cm-1": 1122, "symmetry": "Bu (⊥ b)", "relative_intensity": 19, "raman_active": false, "kinetic_energy": "O 54%, P 44%", "motion": "stretches P–O antisymmetrically"}, {"frequency_cm-1": 1128, "symmetry": "Bg", "relative_intensity": null, "raman_active": true, "kinetic_energy": "O 47%, H 28%, P 24%", "motion": "stretches P–O antisymmetrically"}, {"frequency_cm-1": 1210, "symmetry": "Au (∥ b)", "relative_intensity": 0, "raman_active": false, "kinetic_energy": "H 84%", "motion": "bends H₂PO₄ groups"}, {"frequency_cm-1": 1211, "symmetry": "Ag", "relative_intensity": null, "raman_active": true, "kinetic_energy": "H 89%", "motion": "bends H₂PO₄ groups"}, {"frequency_cm-1": 1212, "symmetry": "Bu (⊥ b)", "relative_intensity": 5, "raman_active": false, "kinetic_energy": "H 87%", "motion": "bends H₂PO₄ groups"}, {"frequency_cm-1": 1216, "symmetry": "Bg", "relative_intensity": null, "raman_active": true, "kinetic_energy": "H 80%", "motion": "bends H₂PO₄ groups"}, {"frequency_cm-1": 1241, "symmetry": "Bu (⊥ b)", "relative_intensity": 3, "raman_active": false, "kinetic_energy": "H 87%", "motion": "bends H₂PO₄ groups"}, {"frequency_cm-1": 1246, "symmetry": "Ag", "relative_intensity": null, "raman_active": true, "kinetic_energy": "H 85%", "motion": "bends H₂PO₄ groups"}, {"frequency_cm-1": 1295, "symmetry": "Au (∥ b)", "relative_intensity": 12, "raman_active": false, "kinetic_energy": "H 76%", "motion": "bends H₂PO₄ groups"}, {"frequency_cm-1": 1336, "symmetry": "Bg", "relative_intensity": null, "raman_active": true, "kinetic_energy": "H 67%, O 17%, P 16%", "motion": "bends H₂PO₄ groups"}, {"frequency_cm-1": 1671, "symmetry": "Bg", "relative_intensity": null, "raman_active": true, "kinetic_energy": "H 93%", "motion": "bends H₂O groups"}, {"frequency_cm-1": 1674, "symmetry": "Ag", "relative_intensity": null, "raman_active": true, "kinetic_energy": "H 93%", "motion": "bends H₂O groups"}, {"frequency_cm-1": 1678, "symmetry": "Bu (⊥ b)", "relative_intensity": 8, "raman_active": false, "kinetic_energy": "H 93%", "motion": "bends H₂O groups"}, {"frequency_cm-1": 1678, "symmetry": "Au (∥ b)", "relative_intensity": 2, "raman_active": false, "kinetic_energy": "H 93%", "motion": "bends H₂O groups"}, {"frequency_cm-1": 2715, "symmetry": "Bu (⊥ b)", "relative_intensity": 97, "raman_active": false, "kinetic_energy": "H 93%", "motion": "stretches O–H"}, {"frequency_cm-1": 2718, "symmetry": "Ag", "relative_intensity": null, "raman_active": true, "kinetic_energy": "H 93%", "motion": "stretches O–H"}, {"frequency_cm-1": 2784, "symmetry": "Au (∥ b)", "relative_intensity": 40, "raman_active": false, "kinetic_energy": "H 93%", "motion": "stretches O–H"}, {"frequency_cm-1": 2805, "symmetry": "Bg", "relative_intensity": null, "raman_active": true, "kinetic_energy": "H 93%", "motion": "stretches O–H"}, {"frequency_cm-1": 3043, "symmetry": "Ag", "relative_intensity": null, "raman_active": true, "kinetic_energy": "H 94%", "motion": "stretches O–H"}, {"frequency_cm-1": 3050, "symmetry": "Bu (⊥ b)", "relative_intensity": 100, "raman_active": false, "kinetic_energy": "H 94%", "motion": "stretches O–H"}, {"frequency_cm-1": 3064, "symmetry": "Bg", "relative_intensity": null, "raman_active": true, "kinetic_energy": "H 94%", "motion": "stretches O–H"}, {"frequency_cm-1": 3088, "symmetry": "Au (∥ b)", "relative_intensity": 4, "raman_active": false, "kinetic_energy": "H 94%", "motion": "stretches O–H"}, {"frequency_cm-1": 3203, "symmetry": "Ag", "relative_intensity": null, "raman_active": true, "kinetic_energy": "H 93%", "motion": "stretches O–H"}, {"frequency_cm-1": 3210, "symmetry": "Bg", "relative_intensity": null, "raman_active": true, "kinetic_energy": "H 93%", "motion": "stretches O–H"}, {"frequency_cm-1": 3215, "symmetry": "Au (∥ b)", "relative_intensity": 41, "raman_active": false, "kinetic_energy": "H 93%", "motion": "stretches O–H"}, {"frequency_cm-1": 3251, "symmetry": "Bu (⊥ b)", "relative_intensity": 32, "raman_active": false, "kinetic_energy": "H 94%", "motion": "stretches O–H"}, {"frequency_cm-1": 3365, "symmetry": "Au (∥ b)", "relative_intensity": 16, "raman_active": false, "kinetic_energy": "H 95%", "motion": "stretches O–H"}, {"frequency_cm-1": 3365, "symmetry": "Ag", "relative_intensity": null, "raman_active": true, "kinetic_energy": "H 95%", "motion": "stretches O–H"}, {"frequency_cm-1": 3382, "symmetry": "Bu (⊥ b)", "relative_intensity": 26, "raman_active": false, "kinetic_energy": "H 94%", "motion": "stretches O–H"}, {"frequency_cm-1": 3384, "symmetry": "Bg", "relative_intensity": null, "raman_active": true, "kinetic_energy": "H 95%", "motion": "stretches O–H"}]}, "ground_state": {"method": "r²SCAN+U+rVV10", "program": "dft", "energy_above_hull_meV_per_atom": 0, "magnetic_order": "antiferromagnetic"}, "notes_on_the_results": {"notes": ["The second strongest line, at 2715 cm⁻¹, is 97% as strong as the strongest, so a small error could make them change places.", "The Born charges, as means over directions and each element's atoms, are 2.35 for Fe, 0.74 for H, 3.39 for P and −1.50 for O. A line's dipole needn't follow from the mean Born charges, since their principal values run from 0.30 to 1.81 for H and from −2.62 to −0.80 for O.", "A proton lies in a short hydrogen bond, which harmonic vibrations describe poorly."]}, "run_times": {"this_property": ["r²SCAN+U+rVV10 finite-difference Γ-point phonons with their ground state (42 atoms, 36 k-points, spin-polarised): 3.2 h on 16 vCPUs (AMD EPYC).", "r²SCAN+U+rVV10 single point with Berry-phase polarisation, 64 runs (42 atoms, 60 k-points, spin-polarised): 26 s to 2.2 min each on 16 vCPUs, summing to 67 min.", "HSE06 single point (42 atoms, 8 k-points, spin-polarised): 6.8 min on 16 vCPUs (Intel Xeon).", "HSE06 DFPT permittivity and Born charges with their ground state (42 atoms, 8 k-points, further k-points of its own for the field's response, spin-polarised): 6.8 min on 32 vCPUs (Intel Xeon).", "Together these used 75 vCPU-hours."]}}